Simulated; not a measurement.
{"formula": "Ti3W(PO4)6", "space_group": "R3", "property": "orbital make-up of the electronic states", "method": {"name": "r²SCAN, with Löwdin's projections of the states", "program": "our DFT code", "known_error": "In our tests on 61 crystals, our DFT code and VASP agreed within 0.05 eV on a centre and 1 point on a share nine times in ten, but another choice of orbitals often changes a share by 10 to 60% of itself, and typically moves a centre by 0.1 eV, or by 0.3 for an early metal's d and 0.7 for a metal's p."}, "notes": ["Our DFT code projects the states on free atoms' orbitals, made orthogonal by Löwdin's method, and our own script averages over energy, so counts and shares are approximate.", "A shell's centre is the mean energy of the middle 80% of its filled states, over all its element's atoms, and its marks are the means around their 10% and 90% points. Its count includes its share of the bonds, so a formally empty shell has one too.", "What a shell has below the lowest energy that is counted, as in the 2s bands of N, O and F, is left out, so its count can be short.", "Energies are from the valence-band top, and states are counted down to −12 eV. A shell may have gaps between its marks, so its centre is a mean and needn't be a level. Weight in a distant band can pull a mark far out, and the centre too.", "The shares of the highest filled and the lowest empty state are means over any states that are degenerate with them. Those within 0.3 eV can differ, since a flatter band nearby can outweigh that state.", "The rest of the states lies in shells that aren't named, such as most elements' outer s, or in no orbital, as between the atoms. Most metals' empty p shells aren't projected on, so their neighbours' counts and shares take in part of that weight.", "These states are calculated without spin–orbit coupling, which would split W 5d.", "The remaining notes are on the crystal's structure and ground state.", "The gap in r²SCAN is typically 20 to 30% too narrow, by our tests."], "values": {"filled_shells": {"Ti 3d": {"electrons_per_atom": 1.9, "centre_eV": -3.9, "lower_mark_eV": -7.0, "upper_mark_eV": -1.3}, "W 5d": {"electrons_per_atom": 3.1, "centre_eV": -5.64, "lower_mark_eV": -9.3, "upper_mark_eV": -2.5}, "P 3p": {"electrons_per_atom": 1.0, "centre_eV": -5.17, "lower_mark_eV": -7.0, "upper_mark_eV": -2.2}, "O 2p": {"electrons_per_atom": 5.0, "centre_eV": -2.99, "lower_mark_eV": -6.7, "upper_mark_eV": -0.5}}, "shares_within_0.3_eV_of_the_valence_band_top_percent": {"O 2p": 98, "Ti 3d": 1, "the rest": 1}, "shares_within_0.3_eV_of_the_conduction_band_bottom_percent": {"W 5d": 53, "O 2p": 27, "Ti 3d": 12, "P 3p": 3, "the rest": 5}, "shares_of_the_highest_filled_state_percent": {"O 2p": 99, "the rest": 1}, "shares_of_the_lowest_empty_state_percent": {"W 5d": 53, "O 2p": 24, "Ti 3d": 14, "P 3p": 4, "the rest": 5}}, "structure": {"cell": {"a": 8.517, "c": 21.923}, "sites": [["Ti", "3a", 0, 0, 0], ["Ti", "3a", 0, 0, 0.2187], ["Ti", "3a", 0, 0, 0.5019], ["W", "3a", 0, 0, 0.7184], ["P", "9b", 0.0005, 0.7229, 0.1106], ["P", "9b", 0.0009, 0.2849, 0.6078], ["O", "9b", 0.0159, 0.8235, 0.0522], ["O", "9b", 0.0147, 0.8263, 0.7671], ["O", "9b", 0.0477, 0.2029, 0.5546], ["O", "9b", 0.0569, 0.2095, 0.267], ["O", "9b", 0.1528, 0.4776, 0.6178], ["O", "9b", 0.1607, 0.478, 0.3336], ["O", "9b", 0.1711, 0.7119, 0.1207], ["O", "9b", 0.1809, 0.7215, 0.8319]], "relaxed_in": "r²SCAN", "starting_structure": "a calculated one from the Materials Project"}, "ground_state": {"method": "r²SCAN", "program": "our DFT code", "energy_above_hull_meV_per_atom": 2, "magnetic_order": "none"}, "run_times": {"this_property": ["Our DFT code, r²SCAN single point with density of states (34 atoms, 4×4×4 k-mesh, 8×8×8 k-mesh for the density of states): 1.7 min on 16 vCPUs (AMD EPYC)."]}}